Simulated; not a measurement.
{"formula": "Y2InPb3", "space_group": "Cmmm", "property": "optical response and colour of a metal", "method": {"name": "r²SCAN", "program": "dft", "known_error": "In our tests on 21 metals, its reflectance near 633 nm missed the measured one by 4 percentage points in the median, but by 19 to 28 in copper, TiN and AuAl₂, and in an earlier test by 38 in VN."}, "notes": ["The spectrum is that of independent particles, without local fields or spin–orbit coupling. The free electrons' damping isn't calculated, but taken as 0.1 eV. The transitions between bands are smeared by 0.1 eV, and their lifetimes, which would smooth peaks and dips, are left out.", "A reflectance is a flat surface's at normal incidence, and the colour is that of its mirror reflection in daylight. They and ε are means over polarisations. The film is free-standing and has that mean ε, and the sunlight is AM1.5G. The sphere is far smaller than the wavelength, and a value for a range is a mean over photon energy.", "The lowest plasmon is taken as the first energy at which ε₁ rises through zero with an ε₂ under 2, or under 5 if that zero is sharp. The strongest peak of energy loss can lie far higher. Over 8 eV ε₁ often grazes zero, so the plasmon can be many eV wide, and another zero could have counted. Its energy hasn't been tested against measurement."], "structure": {"cell": {"a": 4.518, "b": 15.781, "c": 4.636}, "sites": [["Y", "4i", 0, 0.3517, 0], ["In", "2c", 0.5, 0, 0.5], ["Pb", "2a", 0, 0, 0], ["Pb", "4j", 0, 0.1759, 0.5]], "relaxed_in": "r²SCAN", "starting_structure": "a calculated one from the Alexandria database"}, "values": {"unscreened_plasma_energy_of_free_electrons_eV": 4.78, "least_unscreened_plasma_energy_over_polarisations_eV": 4.6, "polarisation_of_plasmon_and_onset": "none, as they are those of the mean ε", "lowest_plasmon_eV": 13.06, "interband_onset_eV": null, "reflectance_percent": {"450 nm": 61, "550 nm": 59, "633 nm": 61, "650 nm": 62}, "permittivity_at_633_nm": {"ε1": -7.0, "ε2": 20}, "interband_ε2": {"0.5 eV": 90, "0.75 eV": 75, "1 eV": 47, "1.25 eV": 33, "1.5 eV": 27, "2 eV": 19, "3 eV": 14, "5 eV": 7.0}, "plasmonic_quality_−ε1/ε2_at_633_nm": 0.36, "colour_CIELAB": {"L*": 82, "a*": 1, "b*": 0, "C*": 1}, "sunlight_absorbed_by_an_opaque_piece_percent": 33, "daylight_through_a_10_nm_film_percent": 22, "width_of_hyperbolic_range_eV": 0.0, "absorption_of_a_small_sphere_in_water_um2_per_um3": {"400 to 700 nm": 14, "700 to 1350 nm": 4.2}, "mean_interband_ε2_from_800_to_2500_nm": 51}, "ground_state": {"method": "r²SCAN", "program": "dft", "energy_above_hull_meV_per_atom": 10, "magnetic_order": "none"}, "notes_on_the_results": {"notes": ["The free electrons' plasma energy is 4.78 eV (4.9 along a, 4.9 along b and 4.6 along c). With the transitions between bands, the lowest plasmon lies at 13.06 eV, where the mean ε₁ rises through zero and ε₂, with the free electrons' part, is 0.31.", "The mean ε₂ of the transitions between bands is already over 1 at 0.3 eV, the lowest energy that is looked at, so no onset is given. A clear window, in which it stays under 1 just above the plasmon, is looked for only where the plasmon lies under 5 eV.", "At 633 nm, by axis, ε is −13 + 20i along a, −7.1 + 20i along b and −1.4 + 19i along c. Depending on the polarisation, it reflects 68% along a, 61% along b and 54% along c, a contrast of 14 points.", "The absorption of a small sphere of it in water has no strong, clear peak between 0.5 and 5 eV, but rises to 76 μm² per μm³ by 5 eV. The sphere's plasmon needs ε₁ near −3.5 and a small ε₂.", "From 2.15 eV to 2.27 eV, ε₁ is negative for one polarisation and positive for another, and that is the widest of several such stretches. But to count as hyperbolic it has to be larger in size than ε₂ in both, and no such range is 0.05 eV wide. Within that stretch it comes nearest at 2.20 eV, where ε is −9.7 + 16i along a, −7.4 + 22i along b and 0.25 + 19i along c."]}, "run_times": {"this_property": ["r²SCAN single point with independent-particle optics (6 atoms, 400 k-points, 100-point k-mesh for the optics, 96 bands, k·p interpolation between the k-points): 85 s on 4 vCPUs (Intel Xeon)."]}}